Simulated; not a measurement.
{"formula": "LaMoO4", "space_group": "I4_1/a", "property": "magnetic ground state among collinear orders", "method": {"name": "r²SCAN+U (U = 2.7 eV on Mo)", "program": "dft", "known_error": "On oxides and halides with a U in our tests, it told rightly whether a magnet has a net moment or is an antiferromagnet in 158 of 184, missed measured ordered moments by 0.3 μB on average, and gave an order to 10 of 11 that really have none. Its competing phases and elements may have used one too. Put on one zero, their energies agreed within 0.13 meV per atom in nine of ten, but about one magnetic run in fifty ended in another state."}, "notes": ["The moments are spins alone, and a site's is that within a sphere whose radius is about 0.4 of its atom's shortest bond. That holds only a third to three quarters of a 4d or 5d ion's spin.", "The gap in r²SCAN+U may be too narrow, but a U on Mo or W can also open a gap in a crystal that is really a metal.", "A U can give moments to a compound with one d electron that really has none, as it does the metal SrVO₃, and VO₂, whose ions really pair."], "caution": "Some of these results are doubtful; see the notes after them.", "structure": {"origin_choice": 2, "cell": {"a": 5.411, "c": 11.665}, "sites": [["La", "4a", 0, 0.25, 0.125], ["Mo", "4b", 0, 0.25, 0.625], ["O", "16f", 0.1552, 0.0019, 0.2963]], "relaxed_in": "r²SCAN+U (U = 2.7 eV on Mo)", "starting_structure": "a calculated one from the Alexandria database"}, "values": {"magnetic_order": "ferromagnetic", "kind_of_order_is_decided_in_this_method": false, "net_moment_μB_per_formula_unit": 1.0, "magnetisation_T": 0.14, "site_moments_μB": {"Mo": 0.46}, "list_of_orders": [{"order": "spins opposed in 1/4 of the Mo–Mo pairs at 3.98 Å and half at 5.41 Å", "energy_meV_per_magnetic_atom": -0.2}, {"order": "parallel spins", "energy_meV_per_magnetic_atom": 0}, {"order": "spins opposed in half of the Mo–Mo pairs at 3.98 Å and half at 5.41 Å", "energy_meV_per_magnetic_atom": 0.8}, {"order": "spins opposed in half of the Mo–Mo pairs at 3.98 Å and all at 5.41 Å", "energy_meV_per_magnetic_atom": 1.8}, {"order": "spins opposed in all of the Mo–Mo pairs at 3.98 Å and none at 5.41 Å", "energy_meV_per_magnetic_atom": 3.6}]}, "ground_state": {"method": "r²SCAN+U", "program": "dft", "energy_above_hull_meV_per_atom": 24}, "notes_on_the_results": {"notes": ["By their coarse meshes of k-points, the list's energies can be several meV off.", "In a separate calculation of its elastic constants at 0 K, a strain lowered the structure's energy, so it came out mechanically unstable. These values are for it undistorted.", "Another structure of this formula, one from Alexandria in space group C2/c, lies 14 meV per atom below the crystal.", "The magnetic order is undecided, since the lowest states are too close to rank with confidence. One of them has opposed spins and no net moment, and the values are for another.", "No state is clearly lower than this one, of those found from eight collinear starts. The list's distances and energies, per Mo, are from rougher runs with fewer k-points, on the structure relaxed from parallel spins. With the full k-points, and relaxed only where that promised a gain, the best other state lies 0.2 meV per Mo lower. That is so slight that parallel spins are shown by convention. The gap depends on the order: in r²SCAN+U and on the same k-points, another state, with opposed spins and no net moment, has a gap that is 0.09 eV wider. In the rougher runs, an opposed order at +1.8 meV per Mo has a gap in r²SCAN+U that is 0.16 eV wider than parallel spins'. The list leaves out further states, from +1.9 up.", "The electrons with a U may settle in several states, and this is the lowest that a search found in this cell."]}}